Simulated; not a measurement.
{"material": "amorphous SiO₂/largely crystalline HfO₂ with an oxide layer of 75% Dy and 25% Na", "family": "dipole layers between amorphous silica and largely crystalline hafnia", "design": {"dopant": "Na", "codopant": "Dy", "share": 75}, "added_cations_1e14_per_cm2": {"Dy": 5.44, "Na": 1.81}, "method": "Learned potentials made this structure. NEP89 quenched the two films, and PET-MAD relaxed them, and then, with every mass set to 25 u, melted the middle of the stack at 5000 K, held it at 3200 K for 4.5 ps, cooled it to 1400 K in 9 ps and then to 100 K, and relaxed it. r²SCAN in our DFT code at 500 eV (PAW, Γ point, dipole correction) then relaxed it for up to 12 steps, towards 0.12 eV/Å. Atoms tagged 0 stayed where the potentials put them, and those tagged 2 moved as one body. The undoped stacks' and crystalline oxides' values were calculated beforehand in our DFT code, with the same PAW files. A threshold shift is the vacuum step of a blank, which is the same stack with a layer of HfO₂, less this stack's. The learned potential is poor for open 4f shells, so it melted Y in place of Dy, and only the DFT relaxation tells the two apart. There Dy is trivalent, with its 4f electrons held in the core, so their levels are left out of the gap.", "check_against_measurements": "This method missed its check: for six elements, differences between mean shifts were 0.32 V off, where 0.25 was allowed and predicting no change gives 0.44. That supports a large change's direction, and not its size. The other quantities are unchecked. Measured with Dy alone, in other stacks: about −0.25 V from a 1 nm cap, of which an unknown share reached the interface (Van Elshocht et al., Journal of Vacuum Science and Technology B 27, 209, 2009). No measured shift was compared for Na.", "limits": "There is no silicon channel, gate metal or fixed charge, and the layer was put at the interface by hand. The potentials have no explicit long-range electrostatics. PET-MAD's energies favour large dipoles more than r²SCAN's do, so it probably exaggerates differences between layers. The slab's free faces can set its gap. The melt's height is fixed by an assumed volume for each oxide, which the added thickness mostly repeats.", "note": "This is one small glass. Its step scatters from glass to glass by 0.6 to 1.2 V, depending on the layer, so only the mean of many is a prediction. A state's shares are as our DFT code divides it among the atoms, and another division would give other shares.", "caution": "Some of these results are doubtful; see the notes after them.", "zero_of_the_shifts": "The blank only adds HfO₂ to HfO₂, which should shift nothing, yet its vacuum step lies 0.26 ± 0.05 V from that of the stack with no layer, for an unknown cause. So the zero of these shifts is unsure by about that much, and those from the blank were mostly more negative than the measured ones.", "threshold_shift_of_all_cells_V": {"mean": -0.84, "standard_error": 0.089, "cells": 127, "mean_from_the_stack_with_no_layer": -0.579}, "r2SCAN": {"vacuum_step_hafnia_less_silica_eV": -1.006, "slab_gap_eV": 3.192, "highest_filled_state_shares": {"Si": 0.05, "O": 0.94, "Hf": 0.0, "Dy": 0.0, "Na": 0.01}, "lowest_empty_state_shares": {"Si": 0.0, "O": 0.39, "Hf": 0.61, "Dy": 0.0, "Na": 0.0}, "threshold_shift_V": -0.261, "largest_force_left_eV_per_angstrom": 0.056, "dopants": {"Dy": {"effective_coordination_number": 5.37, "oxygen_bond_angstrom": 2.284, "share_of_its_oxygens_on_Si": 0.48, "share_of_its_oxygens_on_Hf": 0.67}, "Na": {"effective_coordination_number": 4.32, "oxygen_bond_angstrom": 2.361, "share_of_its_oxygens_on_Si": 0.89, "share_of_its_oxygens_on_Hf": 0.33}}, "Si_O_Si_bridges": 41, "oxygens_on_one_Si": 14, "O_O_bonds": 0}, "structure_from_the_learned_potentials": {"cell_angstrom": [10.5, 10.5, 29.0], "elements": "Si O Si O O O O O O Si O O Si O O O Si O O O Si O O O Si O O O O O Si O Si Si Si Si Si Si O O O O O Si Si O O O Si O O Si O Si Si O O Si O Si O O O O Si O O O O O Si O O O O Hf O O O O Hf O O Hf O Hf Hf O O O O O Hf O Hf O Hf O Hf Hf Hf O Hf O Hf O Hf O Hf O O Hf O O Hf O Hf O O O O O O Hf Hf Hf Hf O O O O Hf O O O O O O O O O Hf O O Dy O Na O O O O Dy O Dy Na Dy O O O Dy Dy O", "tags": "110101100111101110000000111110101111000111001001001010011001101110010001122221121222121211112112111212122211222112112211121112211222222211112212111111111111111111", "positions_angstrom": [[0.598, 1.124, 16.526], [10.086, 1.67, 11.842], [9.562, 9.841, 6.634], [0.148, 8.063, 12.248], [8.583, 8.67, 6.025], [0.512, 3.814, 12.694], [2.288, 1.938, 12.234], [3.155, 3.699, 8.189], [9.185, 4.072, 5.929], [3.888, 5.669, 11.662], [2.889, 0.488, 10.154], [3.188, 9.829, 12.502], [8.201, 6.772, 9.004], [2.905, 9.26, 7.921], [3.957, 8.708, 10.22], [6.085, 3.454, 10.118], [2.696, 9.46, 9.522], [1.441, 1.63, 7.624], [7.373, 2.01, 6.108], [2.531, 6.176, 7.638], [7.741, 3.559, 6.56], [5.068, 5.57, 7.918], [2.299, 7.861, 5.698], [6.284, 1.317, 8.38], [3.34, 0.787, 11.704], [1.218, 2.98, 9.994], [9.45, 9.929, 10.751], [5.415, 5.221, 11.831], [7.664, 0.554, 12.323], [8.574, 0.166, 7.65], [6.102, 0.198, 12.744], [7.752, 3.458, 8.215], [4.212, 8.676, 11.826], [7.017, 2.488, 9.241], [6.723, 4.707, 11.009], [8.831, 0.83, 11.191], [7.122, 0.737, 7.123], [2.515, 6.272, 6.021], [0.587, 4.054, 7.644], [4.916, 1.155, 12.031], [7.768, 4.012, 11.998], [3.442, 5.594, 10.059], [2.121, 0.061, 5.72], [1.067, 1.28, 6.055], [8.903, 6.104, 15.294], [4.037, 5.784, 5.544], [10.129, 0.573, 5.721], [1.256, 8.838, 9.955], [3.575, 5.255, 8.473], [0.416, 9.106, 7.145], [7.279, 5.958, 10.122], [7.108, 8.424, 6.724], [7.345, 6.387, 15.744], [5.492, 5.781, 6.358], [1.964, 9.177, 6.595], [8.886, 5.928, 7.895], [5.707, 9.18, 12.236], [1.657, 3.068, 8.36], [7.347, 8.009, 8.284], [0.885, 2.688, 11.595], [9.454, 7.483, 9.909], [6.373, 9.893, 6.565], [3.809, 7.202, 12.249], [2.856, 4.914, 12.618], [10.322, 8.548, 10.761], [0.985, 2.749, 5.346], [1.237, 5.369, 5.473], [8.174, 1.729, 10.072], [6.233, 7.219, 6.092], [6.572, 4.59, 6.032], [0.334, 4.105, 6.043], [3.34, 9.889, 19.347], [5.703, 8.391, 18.836], [2.303, 8.29, 21.833], [0.54, 3.356, 23.648], [4.052, 7.176, 22.12], [5.797, 5.769, 21.634], [0.556, 1.572, 20.046], [4.348, 1.747, 19.909], [7.556, 0.549, 23.585], [5.634, 1.572, 15.847], [4.048, 3.36, 23.647], [0.546, 0.547, 23.591], [4.045, 1.925, 22.122], [8.35, 9.233, 16.501], [0.552, 7.173, 22.127], [2.391, 1.288, 19.25], [7.544, 3.359, 23.644], [0.675, 7.119, 20.045], [9.277, 4.656, 15.972], [4.433, 4.603, 19.738], [7.679, 10.007, 19.493], [9.294, 4.509, 23.222], [3.68, 7.058, 19.948], [5.834, 3.165, 19.326], [2.29, 0.512, 21.637], [9.37, 0.516, 19.37], [6.821, 3.165, 15.176], [6.121, 4.736, 16.425], [2.294, 4.508, 23.222], [2.182, 8.306, 19.152], [5.796, 3.04, 21.827], [9.467, 6.119, 19.524], [4.044, 5.8, 23.588], [0.542, 1.922, 22.12], [4.058, 8.608, 23.648], [5.665, 6.381, 19.365], [9.114, 5.708, 13.715], [5.797, 4.51, 23.216], [7.551, 8.609, 23.646], [5.802, 8.292, 21.825], [5.742, 10.273, 19.415], [0.201, 4.604, 19.256], [9.295, 5.769, 21.641], [2.418, 4.954, 19.599], [9.585, 6.867, 17.753], [9.305, 9.761, 23.217], [9.305, 8.29, 21.833], [3.818, 1.604, 15.137], [1.994, 0.76, 17.336], [5.125, 6.352, 17.366], [0.556, 8.605, 23.654], [2.302, 5.865, 17.866], [3.232, 6.552, 16.1], [10.099, 8.624, 16.951], [7.547, 1.925, 22.116], [5.804, 9.758, 23.217], [7.572, 6.85, 20.035], [4.362, 4.9, 15.403], [5.799, 0.516, 21.634], [7.543, 5.801, 23.594], [7.552, 7.176, 22.121], [4.048, 0.549, 23.59], [2.293, 3.037, 21.836], [9.3, 0.515, 21.63], [2.288, 5.764, 21.638], [0.432, 10.24, 15.635], [5.41, 2.974, 17.384], [6.832, 4.795, 18.52], [6.156, 0.27, 14.345], [0.546, 5.798, 23.598], [2.303, 9.758, 23.222], [0.124, 9.502, 18.836], [9.294, 3.043, 21.828], [2.762, 9.659, 15.495], [2.309, 3.208, 18.614], [0.399, 6.433, 8.431], [9.989, 7.348, 15.27], [7.401, 2.047, 19.934], [5.728, 0.235, 17.418], [0.88, 2.468, 15.636], [0.635, 4.256, 17.077], [1.975, 8.331, 17.195], [0.905, 6.398, 13.526], [9.361, 9.259, 13.931], [8.826, 3.598, 13.721], [1.724, 5.144, 15.332], [9.855, 1.396, 17.547], [4.399, 8.341, 15.795], [6.332, 8.406, 16.716], [2.751, 3.472, 14.357], [2.237, 7.659, 14.659]]}, "structure_after_r2SCAN": {"cell_angstrom": [10.5, 10.5, 29.0], "elements": "Si O Si O O O O O O Si O O Si O O O Si O O O Si O O O Si O O O O O Si O Si Si Si Si Si Si O O O O O Si Si O O O Si O O Si O Si Si O O Si O Si O O O O Si O O O O O Si O O O O Hf O O O O Hf O O Hf O Hf Hf O O O O O Hf O Hf O Hf O Hf Hf Hf O Hf O Hf O Hf O Hf O O Hf O O Hf O Hf O O O O O O Hf Hf Hf Hf O O O O Hf O O O O O O O O O Hf O O Dy O Na O O O O Dy O Dy Na Dy O O O Dy Dy O", "tags": "110101100111101110000000111110101111000111001001001010011001101110010001122221121222121211112112111212122211222112112211121112211222222211112212111111111111111111", "positions_angstrom": [[0.428, 1.303, 16.049], [10.186, 1.548, 11.719], [9.562, 9.841, 6.634], [0.042, 8.195, 12.101], [8.583, 8.67, 6.025], [0.521, 3.781, 12.561], [2.351, 1.96, 12.138], [3.155, 3.699, 8.189], [9.185, 4.072, 5.929], [3.934, 5.712, 11.615], [2.917, 0.494, 10.098], [3.297, 9.881, 12.453], [8.161, 6.736, 8.971], [2.905, 9.26, 7.921], [3.942, 8.692, 10.189], [6.019, 3.456, 10.052], [2.696, 9.465, 9.503], [1.441, 1.63, 7.624], [7.373, 2.01, 6.108], [2.531, 6.176, 7.638], [7.741, 3.559, 6.56], [5.068, 5.57, 7.918], [2.299, 7.861, 5.698], [6.284, 1.317, 8.38], [3.426, 0.831, 11.617], [1.229, 2.974, 9.947], [9.378, 9.936, 10.458], [5.408, 5.127, 11.834], [7.756, 0.526, 12.23], [8.574, 0.166, 7.65], [6.179, 0.213, 12.589], [7.752, 3.458, 8.215], [4.301, 8.693, 11.765], [6.998, 2.499, 9.226], [6.712, 4.662, 10.972], [8.876, 0.822, 11.057], [7.122, 0.737, 7.123], [2.515, 6.272, 6.021], [0.587, 4.054, 7.644], [5.018, 1.177, 11.851], [7.784, 3.898, 11.864], [3.486, 5.667, 10.025], [2.121, 0.061, 5.72], [1.067, 1.28, 6.055], [8.774, 6.246, 14.873], [4.037, 5.784, 5.544], [10.129, 0.573, 5.721], [1.243, 8.862, 9.874], [3.575, 5.255, 8.473], [0.416, 9.106, 7.145], [7.254, 5.945, 10.111], [7.108, 8.424, 6.724], [7.214, 6.59, 15.239], [5.492, 5.781, 6.358], [1.964, 9.177, 6.595], [8.783, 5.894, 7.822], [5.81, 9.206, 12.067], [1.657, 3.068, 8.36], [7.347, 8.009, 8.284], [0.91, 2.638, 11.514], [9.475, 7.436, 9.786], [6.373, 9.893, 6.565], [4.024, 7.219, 12.239], [2.75, 5.046, 12.44], [10.274, 8.586, 10.593], [0.985, 2.749, 5.346], [1.237, 5.369, 5.473], [8.197, 1.789, 10.026], [6.233, 7.219, 6.092], [6.572, 4.59, 6.032], [0.334, 4.105, 6.043], [3.208, 10.092, 18.826], [5.611, 8.602, 18.31], [2.21, 8.55, 21.317], [0.447, 3.617, 23.132], [3.959, 7.437, 21.604], [5.705, 6.03, 21.118], [0.458, 1.796, 19.521], [4.234, 1.974, 19.407], [7.463, 0.81, 23.069], [5.537, 1.753, 15.473], [3.955, 3.621, 23.13], [0.454, 0.808, 23.075], [3.953, 2.186, 21.606], [8.272, 9.391, 16.034], [0.459, 7.434, 21.61], [2.286, 1.492, 18.739], [7.451, 3.62, 23.128], [0.548, 7.395, 19.545], [9.071, 4.813, 15.649], [4.343, 4.824, 19.261], [7.567, 10.224, 19.078], [9.201, 4.77, 22.705], [3.633, 7.308, 19.474], [5.736, 3.386, 18.847], [2.197, 0.773, 21.12], [9.251, 0.725, 18.883], [6.757, 3.293, 14.798], [6.018, 4.934, 15.959], [2.201, 4.769, 22.705], [2.103, 8.46, 18.625], [5.703, 3.301, 21.31], [9.369, 6.341, 19.042], [3.952, 6.061, 23.072], [0.449, 2.183, 21.603], [3.965, 8.869, 23.132], [5.58, 6.614, 18.856], [9.069, 5.706, 13.354], [5.704, 4.771, 22.699], [7.459, 8.87, 23.13], [5.71, 8.553, 21.309], [5.638, 10.451, 18.97], [0.132, 4.829, 18.876], [9.202, 6.03, 21.124], [2.344, 5.148, 19.144], [9.564, 6.986, 17.249], [9.212, 10.022, 22.701], [9.212, 8.551, 21.317], [3.743, 1.697, 14.714], [1.837, 0.982, 16.839], [5.031, 6.565, 16.869], [0.464, 8.866, 23.138], [2.216, 6.189, 17.5], [3.126, 6.736, 15.661], [10.019, 8.781, 16.475], [7.454, 2.186, 21.599], [5.712, 10.019, 22.7], [7.484, 7.09, 19.516], [4.236, 5.048, 14.983], [5.706, 0.777, 21.118], [7.45, 6.062, 23.077], [7.459, 7.436, 21.604], [3.956, 0.81, 23.074], [2.2, 3.298, 21.32], [9.208, 0.776, 21.114], [2.195, 6.025, 21.122], [0.282, 10.427, 15.151], [5.257, 3.191, 16.927], [6.73, 5.005, 18.024], [6.159, 0.26, 14.187], [0.453, 6.058, 23.082], [2.21, 10.019, 22.706], [-0.031, 9.712, 18.317], [9.201, 3.304, 21.312], [2.624, 9.825, 14.946], [2.209, 3.435, 18.091], [0.321, 6.454, 8.231], [9.861, 7.473, 14.815], [7.333, 2.308, 19.433], [5.661, 0.442, 17.016], [0.654, 2.666, 15.17], [0.464, 4.428, 16.717], [1.838, 8.56, 16.681], [0.78, 6.429, 13.195], [9.186, 9.394, 13.622], [8.857, 3.587, 13.627], [1.589, 5.298, 15.056], [9.682, 1.62, 17.051], [4.259, 8.53, 15.304], [6.21, 8.666, 16.185], [2.613, 3.585, 14.102], [2.112, 7.767, 14.22]]}, "notes_on_the_results": {"known_limit": "Where our DFT code holds a lanthanide's 4f shell in the core, it uses pslibrary's PAW files with an added f projector. That projector was set by agreement with VASP, so a repeat in VASP isn't wholly independent. "}, "run_times": ["melt and quench of 2 cells with the learned potential PET-MAD, 64 runs (162 atoms): 2,286 to 7,151 s each on 4 vCPUs (AMD EPYC, Intel Xeon).", "r²SCAN relaxation in our DFT code, 127 runs (162 atoms): 120 to 1,140 s each on 16 vCPUs (AMD EPYC, Intel Xeon).", "HSE06 single point in our DFT code, 4 runs (162 atoms): 818 to 1,476 s each on 16 vCPUs (Intel Xeon)."]}